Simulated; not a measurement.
{"formula": "AgIn0.9Ga0.1Te2", "space_group": "I-42d", "property": "random alloy", "of": {"alloy": "AgIn1-xGaxTe2", "x": 0.1}, "method": {"name": "r²SCAN+rVV10 on a special quasirandom cell of 80 atoms, at 0 K and without the entropy of mixing; the gap is HSE06's without spin–orbit coupling, self-consistent on one k-point, plus what a dense mesh adds in the end members, and with degenerate band edges averaged", "program": "The DFT code, and icet 4.0 for the arrangement", "known_error": "In our tests on 14 alloys of tetrahedral semiconductors, the gap (with spin–orbit coupling, where that was calculated) was on average 0.2 eV narrower than the measured one (mostly at low temperature); and six alloys' interaction parameters lay on average 0.03 eV from those fitted to phase diagrams, usually above."}, "notes": ["The gap with spin–orbit coupling is HSE06's, less the 0.18 eV that the coupling takes from the end members' gaps in r²SCAN+rVV10, in proportion.", "In our tests two codes' mixing energies differed by up to 1.3 meV per atom, which here would be 0.06 eV in the interaction parameter.", "The cell holds only 2 Ga atoms, so it is a rough stand-in for a random alloy, above all for the bowing.", "The distances are means over each shared site's 4 nearest atoms.", "The formation energy is relative to fcc Ag, α-Ga, fcc In and trigonal Te."], "structure": {"cell": {"a": 6.462, "c": 12.685}, "sites": [["Ag", "4a", 0, 0, 0], [{"In": 0.9, "Ga": 0.1}, "4b", 0, 0, 0.5], ["Te", "8d", 0.248, 0.25, 0.125]], "relaxed_in": "r²SCAN+rVV10", "starting_structure": "one between the relaxed AgInTe2 and AgGaTe2, both begun in the structure of AgInTe2, which is a measured one from the Crystallography Open Database"}, "values": {"band_gap_eV": 1.01, "band_gap_with_spin_orbit_eV": 0.83, "gap_type": "direct", "valence_top_at": "Γ", "conduction_bottom_at": "Γ", "bowing_at_this_x_eV": 0.07, "end_members_gaps_in_this_structure_eV": {"AgInTe2": 0.99, "AgGaTe2": 1.25}, "mixing_energy_meV_per_atom": 1.0, "interaction_parameter_eV_per_shared_site": 0.043, "formation_energy_eV_per_atom": -0.322, "density_g_per_cm3": 5.94, "volume_Å3_per_atom": 33.1, "volume_above_vegards_law_percent": 0.0, "mean_nearest_neighbour_distances_Å": {"In–Te": 2.81, "Ga–Te": 2.64}}, "ground_state": {"method": "r²SCAN+rVV10", "program": "dft", "energy_above_hull_meV_per_atom": 1}, "notes_on_the_results": {"notes": ["The structure is the supercell's average, in AgInTe2's symmetry, and the atoms lie up to 0.17 Å from its sites. A learned potential took the relaxation's first steps, and DFT finished it."]}, "run_times": {"this_property": ["r²SCAN+rVV10 single point, 4 runs (8 atoms): from 6 s (32 k-points, spin-polarised) to 13 s (128 k-points) on 4 vCPUs, summing to 37 s.", "r²SCAN+rVV10 relaxation (8 atoms, 75 k-points, 4 steps): 10 s on 4 vCPUs (AMD EPYC 9R45).", "r²SCAN+rVV10 single point with band energies, 2 runs (8 atoms, 5×5×5 k-mesh): 11 s (bands at 3 k-points) and 65 s (bands at 61 k-points) on 4 vCPUs.", "r²SCAN+rVV10+SOC single point with band energies, 2 runs (8 atoms, 75 k-points): 10 s (bands at 9 k-points) and 49 s (with a search for the band edges over many further k-points) on 16 vCPUs.", "The learned potential PET-MAD, first guess at the structure, which DFT may not use (8 atoms): 14 s on 4 vCPUs (AMD EPYC).", "r²SCAN+rVV10 single point, 5 runs (8 atoms): from 9 s (147 k-points) to 17 s (80 k-points) on 4 vCPUs (AMD EPYC), summing to 66 s.", "r²SCAN+rVV10 relaxation (8 atoms, 75 k-points, 5 steps): 14 s on 4 vCPUs (AMD EPYC).", "r²SCAN+rVV10 relaxation (80 atoms, 2×2×2 k-mesh, 4 steps): 2.5 min on 16 vCPUs (AMD EPYC).", "r²SCAN+rVV10 single point with band energies, 4 runs (8 atoms): from 7 s (10 k-points, bands at 2 k-points) to 22 s (5×5×5 k-mesh, bands at 61 k-points) on 4 vCPUs (AMD EPYC), summing to 45 s.", "r²SCAN+rVV10 single point with band energies (80 atoms, 1 k-point, bands at 1 k-point): 28 s on 16 vCPUs (AMD EPYC).", "The learned potential PET-MAD, relaxations of the shaken end members, with the choice of their supercell (80 atoms): 46 s on 4 vCPUs (AMD EPYC).", "HSE06 single point with band energies, 4 runs (8 atoms, bands at 2 k-points): from 20 s (75 k-points) to 22 s (10 k-points) on 16 vCPUs (AMD EPYC), summing to 85 s.", "icet and the learned potential PET-MAD, search for a special quasirandom structure, and its relaxation to start DFT from (80 atoms): 43 s on 4 vCPUs (AMD EPYC).", "r²SCAN+rVV10+SOC single point with band energies, 2 runs (8 atoms, 10 k-points, bands at 2 k-points): 21 to 22 s each on 4 vCPUs (AMD EPYC).", "HSE06 single point with unfolded bands (80 atoms, 1 k-point, bands at 1 k-point): 30 min on 32 vCPUs (AMD EPYC).", "Together these used 18 vCPU-hours.", "Of these, the runs added for a random alloy's supercell (methods run: r²SCAN+rVV10, a learned potential, HSE06, r²SCAN+rVV10+SOC) used 18 vCPU-hours.", "A calculation may also rest on runs that weren't added for it.", "Its runs, timed or not, include those on its pure end members."]}}